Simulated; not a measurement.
{"material": "amorphous Ge₅₉Ba₂₂Al₁₃Ti₆ oxide", "family": "optical oxide films and glasses", "design": {"base": "Ge", "second": "Ti", "second_percent": 6, "third": "Al", "third_percent": 13, "fourth": "Ba", "fourth_percent": 22}, "nominal_atomic_percent": {"Al": 4.79, "Ba": 8.1, "Ge": 21.73, "O": 63.17, "Ti": 2.21}, "method": "The learned potential PET-MAD-S 1.6 cooled 6 melts of about 100 atoms (starting temperature 3400 to 3700 K) at 75 to 82 K/ps, with its pressure corrected to DFT's, to 45% of their starting temperature, and then to 300 K in a few ps. r²SCAN+rVV10 then relaxed each glass's atoms and volume at 0 K. Springs kept the hot anions from pairing. So fast a quench leaves more disorder than a real glass has, and the composition may really crystallise or unmix. VASP then calculated the cells in r²SCAN+rVV10 at one k-point, without spin. A cell counts as relaxed if no force is over 0.15 eV/Å. A learned potential proposes how the ions follow a strain or a field, and directions in which it slides are pinned. That can leave one cell's modulus a fifth too high. The moduli are Voigt's averages, an upper bound. Neighbours are counted within 1.32 times the cation's usual distance to its three nearest anions, and their means are over the cations. The mean bond length averages each kind of bond's median. The formation energy is from the elements' crystals and molecules, whose runs had their own cutoff and k-meshes, with no correction. The electrons' responses are plain r²SCAN's. The spectrum is of independent electrons on a finer mesh, with the empty bands raised by HSE06's shift. Tauc's line is fitted where α is 30,000 to 200,000 per cm, and no gap is given where it ends well below the cells' lowest transitions. The index is at 633 nm, from ε∞ in a finite field, with that spectrum's dispersion.", "check_against_measurements": {"summary": "Against measurements on dense films and bulk glasses of oxides and oxynitrides, this method's mean error, and its root-mean-square error in a change, were: density 1% low and 5% (45 cases); Young's modulus 18% low and 21% (29 cases); index 1% high and 3% (34 cases); dielectric constant κ 3% low and 37% (76 cases); Tauc gap 13% low and 23% (31 cases, and 1 with no value). Over amorphous materials of all sorts, they were 1% high and 2% for 50 bond lengths, and 1% high and 13% for 53 coordination numbers. No formation energy or thermal conductivity was compared.", "properties": {"density": {"bar": "met", "least_change_taken_as_resolved": "12%"}, "Young's modulus": {"bar": "missed, with an error in a change of 21% (23% among films), against a bar of 11% and 64% for predicting no change", "least_change_taken_as_resolved": "26%"}, "refractive index": {"bar": "missed, with an error in a change of 4.1% among films, against a bar of 3.5% and 19% for predicting no change", "least_change_taken_as_resolved": "7%"}, "dielectric constant κ": {"bar": "missed, with an error in a change of 37% (45% among films), against a bar of 15% and 90% for predicting no change", "least_change_taken_as_resolved": "57%"}, "Tauc gap": {"bar": "missed, with an error in a change of 23%, against a bar of 9% and 39% for predicting no change", "least_change_taken_as_resolved": "26%"}, "mean bond length": {"bar": "missed, with an error in a change of 2.7% among films, against a bar of 2% and 22% for predicting no change", "least_change_taken_as_resolved": "4%"}, "mean coordination number": {"bar": "missed, with an error in a change of 13% (15% among films), against a bar of 10% and 69% for predicting no change", "least_change_taken_as_resolved": "17%"}}}, "density_g_per_cm3": {"mean": 4.259, "standard_error": 0.063, "cells": 6}, "youngs_modulus_gpa": {"mean": 53.055, "standard_error": 2.246, "cells": 6}, "refractive_index": {"mean": 1.73, "standard_error": 0.017, "cells": 4}, "static_dielectric_constant": {"mean": 9.492, "standard_error": 0.732, "cells": 4}, "tauc_gap_ev": {"mean": 4.8, "standard_error": 0.063, "cells": 4}, "mean_coordination": {"mean": 5.0, "standard_error": 0.052, "cells": 6}, "mean_bond_length_angstrom": {"mean": 2.149, "standard_error": 0.01, "cells": 6}, "formation_energy_ev_per_atom": {"mean": -2.327, "standard_error": 0.008, "cells": 6}, "reuss_lower_bound_on_youngs_modulus_gpa": 43.841, "neighbours": {"Al": {"O": {"number": 4.071, "median_distance_angstrom": 1.756}}, "Ba": {"O": {"number": 7.878, "median_distance_angstrom": 2.842}}, "Ge": {"O": {"number": 4.13, "median_distance_angstrom": 1.766}}, "O": {"Al": {"number": 0.301, "median_distance_angstrom": 1.756}, "Ba": {"number": 1.018, "median_distance_angstrom": 2.842}, "Ge": {"number": 1.427, "median_distance_angstrom": 1.766}, "Ti": {"number": 0.169, "median_distance_angstrom": 1.898}}, "Ti": {"O": {"number": 4.923, "median_distance_angstrom": 1.898}}}, "spectrum": {"note": "Near and below the gap it includes the defect states that so fast a quench leaves.", "photon_energy_ev": [3.8, 4.3, 4.8, 5.3, 5.8, 6.3, 6.8, 7.3, 7.8], "epsilon_2": [0.0, 0.008, 0.043, 0.169, 0.492, 0.995, 1.364, 1.614, 1.902]}, "notes_on_the_results": {"remarks": ["HSE06's highest filled and lowest empty levels at Γ, which may be a defect's, lie 4.27, 4.22, 4.13, 4.16 eV apart in the cells. It puts the six levels on each side of the gap 1.28 eV further apart, on average, than r²SCAN does.", "Tauc's line is fitted to the cells' mean r²SCAN spectrum of independent electrons, raised by that much, where α is 30,000 to 200,000 cm⁻¹. α first reaches 10,000 cm⁻¹ at 5.05 eV and 100,000 cm⁻¹ at 6.00 eV.", "The cells' own indices are 1.708, 1.743, 1.772, 1.697, and those cells' mean density is 4.221 g/cm³."]}, "run_times": ["melt and quench on the learned potential PET-MAD-S 1.6 (with VASP's single points, to correct its pressure), 6 runs (98 to 103 atoms): 8,155 to 11,718 s each on 4 vCPUs (AMD EPYC).", "r²SCAN+rVV10 relaxation in VASP, 6 runs (98 to 103 atoms): 1,591 to 5,415 s each on 16 vCPUs (AMD EPYC).", "r²SCAN response to a field in VASP, 4 runs (98 to 103 atoms): 2,145 to 3,955 s each on 16 vCPUs (AMD EPYC, Intel Xeon).", "r²SCAN+rVV10 force constants in VASP, 4 runs (98 to 103 atoms): 1,260 to 2,560 s each on 16 vCPUs (AMD EPYC, Intel Xeon).", "r²SCAN+rVV10 elastic constants in VASP, 6 runs (98 to 103 atoms): 1,905 to 5,343 s each on 16 vCPUs (AMD EPYC, Intel Xeon).", "HSE06 levels in VASP, 4 runs (98 to 103 atoms): 334 to 547 s each on 16 vCPUs (AMD EPYC, Intel Xeon).", "r²SCAN optical spectrum in VASP, 4 runs (98 to 103 atoms): 1,056 to 2,341 s each on 16 vCPUs (AMD EPYC, Intel Xeon)."]}